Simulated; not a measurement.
{"material": "amorphous Ge₂₇Sb₂₅S₂₄Se₂₄", "nominal_atomic_percent": {"Ge": 27.0, "S": 24.0, "Sb": 25.0, "Se": 24.0}, "how_its_cells_were_made": "A learned potential (a NEP) cooled 6 melts of about 100 atoms (starting temperature 1200 K) at 0.7 K/ps, under 0.3 GPa, and another, PET-MAD, annealed them. VASP, in r²SCAN+rVV10 without spin, then relaxed each glass's atoms and volume at 0 K. The melts were cooled under a load, which was chosen to bring six trial glasses near their measured densities. So fast a quench leaves more disorder than a real glass has, and the composition may really crystallise or unmix.", "cell": "Number 1 of 6. One cell's values scatter about the glass's.", "atoms_in_the_cell": {"Ge": 26, "S": 23, "Sb": 24, "Se": 23}, "structure": {"method": "A learned potential's quench, last relaxed in r²SCAN+rVV10 by our DFT code.", "cubic_cell_side_angstrom": 13.87, "positions_angstrom": {"Ge": [[8.69, 2.83, 13.04], [1.6, 11.37, 13.63], [3.48, 13.55, 2.03], [11.88, 6.13, 4.59], [3.0, 2.49, 4.07], [3.79, 7.34, 0.48], [5.08, 10.77, 0.76], [1.17, 0.77, 12.23], [9.8, 11.99, 3.51], [11.41, 9.57, 5.58], [10.22, 0.39, 1.28], [7.96, 7.59, 13.72], [4.53, 9.87, 6.9], [10.56, 5.3, 1.22], [5.59, 0.66, 6.06], [6.26, 13.44, 9.01], [9.64, 0.3, 5.68], [0.01, 3.02, 10.11], [11.92, 9.11, 0.51], [4.08, 13.04, 11.03], [12.0, 1.98, 8.91], [11.74, 13.01, 12.25], [0.33, 6.04, 1.61], [8.03, 3.55, 5.77], [0.02, 2.78, 5.87], [11.73, 3.86, 5.59]], "S": [[5.05, 7.21, 2.51], [11.4, 8.43, 11.07], [9.99, 6.48, 13.3], [8.23, 13.47, 3.96], [1.43, 13.59, 0.38], [10.42, 3.25, 11.67], [6.74, 10.49, 2.24], [6.25, 5.63, 8.66], [10.44, 6.74, 2.93], [5.17, 13.03, 0.58], [4.06, 12.89, 8.78], [8.58, 0.63, 13.28], [3.32, 1.06, 5.73], [0.23, 2.8, 12.37], [10.17, 11.8, 1.36], [2.38, 7.78, 11.34], [0.77, 2.33, 3.81], [3.67, 4.57, 4.6], [12.1, 0.66, 13.86], [2.76, 11.33, 11.64], [3.24, 4.54, 10.37], [6.31, 13.12, 11.26], [3.86, 1.98, 2.08]], "Sb": [[2.99, 7.26, 9.01], [12.22, 11.08, 7.7], [13.26, 9.37, 9.76], [5.73, 6.88, 12.43], [2.42, 2.7, 8.97], [8.28, 4.83, 10.02], [2.67, 9.92, 1.78], [5.55, 4.64, 3.04], [8.52, 9.99, 12.69], [0.48, 7.07, 4.06], [0.7, 11.79, 3.08], [2.41, 10.04, 8.48], [1.87, 11.98, 5.7], [7.85, 11.99, 7.28], [8.57, 2.44, 8.35], [1.54, 5.55, 11.99], [12.91, 9.46, 3.27], [7.12, 7.21, 7.03], [7.37, 8.14, 2.49], [0.18, 6.97, 8.22], [9.9, 11.62, 9.29], [10.01, 0.93, 10.67], [5.71, 9.75, 12.15], [9.21, 8.92, 10.11]], "Se": [[4.83, 7.71, 5.95], [2.53, 5.18, 1.08], [13.77, 13.5, 10.64], [0.0, 7.66, 13.8], [13.3, 5.45, 10.27], [1.17, 9.5, 6.22], [8.82, 3.67, 1.41], [3.41, 1.33, 11.68], [13.42, 0.89, 7.24], [6.55, 2.23, 4.39], [10.97, 7.36, 6.42], [13.22, 10.86, 13.05], [12.65, 4.19, 1.34], [10.03, 2.63, 4.47], [5.94, 1.93, 8.47], [7.48, 5.67, 4.62], [1.47, 4.27, 6.98], [6.79, 3.61, 11.81], [6.48, 9.98, 8.33], [9.2, 10.02, 4.74], [11.6, 13.01, 4.69], [11.13, 4.12, 7.87], [4.34, 11.34, 5.03]]}}, "density": {"method": "The volume that VASP's r²SCAN+rVV10 gave after the learned potential's quench.", "known_error": "It was about 4% under the measured density in 32 chalcogenide glasses and films.", "g_per_cm3": 4.58}, "thermal_conductivity": {"method": "Calculated by the harmonic theory of Allen and Feldman, in r²SCAN+rVV10 without spin, by our plane-wave PAW DFT code. That relaxed the cell's atoms again at its volume, to 0.003 eV/Å, and found its force constants by perturbation theory, at 300 eV and Γ. They were interpolated to 4×4×4 wavevectors, with the long-ranged forces of the Born charges. A mode's diffusivity sums its couplings to the others by the heat flux, and we gave that sum's delta function a Gaussian's standard deviation of 0.46 meV, which is four spacings of the lower half of the modes. The modes have Bose–Einstein statistics, and the structure is frozen at every temperature. Anharmonicity, the long free paths of sound waves, any electrons' heat and a film's interfaces are left out.", "known_error": "It usually reads low, and it failed its check on changes. For about 35 chalcogenide glasses and films at room temperature, it gave a median of about 0.75 of the measured value, and 0.6 to 1.15 for eight in ten. Most bulk selenides read about 0.7, as did Ge₂Sb₂Te₅, the best-measured film, while one laboratory's films and two Te-rich glasses mostly read high. It followed the changes among bulk Ge–Ga–Se glasses, but among like tellurides it did worse than assuming none. Other temperatures are unchecked, and many such glasses soften or crystallise below 600 K.", "at_300_k_w_per_m_k": 0.169, "along_x_y_and_z_at_300_k_w_per_m_k": [0.181, 0.168, 0.159], "by_temperature_w_per_m_k": {"100 K": 0.151, "150 K": 0.161, "200 K": 0.166, "250 K": 0.168, "300 K": 0.169, "400 K": 0.171, "500 K": 0.171, "600 K": 0.172}}, "dielectric_response": {"method": "Perturbation theory in r²SCAN+rVV10 by our DFT code, on one shifted k-point, with the ions' part from the harmonic modes at Γ. One soft mode can dominate that part in a cell.", "known_error": "These weren't checked against measurements, and defect levels in a quenched cell's gap can inflate them. In 99 chalcogenide cells the electronic constant was a median 6% above that of a method in VASP, and the static one 9%. In this cell, the program warned that the k-points may be too few for this response.", "electronic_dielectric_constant": 11.5, "static_dielectric_constant": 21.0, "mean_born_charges_e": {"Ge": 2.29, "S": -2.07, "Sb": 1.41, "Se": -1.99}}, "run_times": ["r²SCAN+rVV10 relaxation, perturbation theory with a field and Allen–Feldman sums in our DFT code (96 atoms): 850 s on 16 vCPUs (AMD EPYC)."]}